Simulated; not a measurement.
{"formula": "SiC", "crystal": "3C-SiC", "space_group": "F-43m", "property": "how much a point defect lowers the lattice thermal conductivity", "of": {"defect": "Cl between the atoms", "charge": 1, "unpaired_electrons": 0, "masses_amu": {"Cl": 35.4}, "1e20_per_cm3_as_percent_of_the_atoms": 0.1}, "series": ["Defects between the atoms in 3C-SiC, at a charge of +1, as scatterers of heat", "Cl between the atoms in 3C-SiC, at each charge, as a scatterer of heat", "Cl between the atoms in different crystals, at a charge of +1, as a scatterer of heat"], "method": {"programs": "VASP 6.6.1 for the forces, phono3py 4.13 for three-phonon scattering and the Boltzmann equation, FourPhonon 1.3 for four-phonon scattering, and our own scripts for the sum over the three lowest branches, isotope scattering (by Tamura's formula), relaxations, force constants and T-matrix", "steps": ["The defect's spin and starting structure were taken from a separate search of ours in VASP, among several structures.", "It was relaxed in r²SCAN in supercells of 64 and 216 sites, and from r²SCAN's structure in HSE06 and in PBEsol in 64, each at that method's own lattice constants, in a uniform background charge. Since one k-point can distort a defect in the small supercell, r²SCAN relaxed it there with 4 symmetric ones, and the force that one alone then leaves was taken out of the other two methods' relaxations. Its distances and stretching constants are given for the large supercell in r²SCAN, and for the small one in the other two.", "In each of those, force constants were calculated for the guest and its first neighbours, and for any far-moved or spin-bearing atoms and their neighbours, by moves of ±0.02 Å, with symmetry used for equivalent atoms. In r²SCAN's small supercell that was done for the nearest 18 atoms, out to about the second neighbours, and every method takes the outer ones' part from there. HSE06 and PBEsol take the change from the small supercell to the large one from r²SCAN. Further out, to about 8 Å, the change in the force constants comes from the defect's strain and the pure crystal's third-order constants.", "Each phonon's rate of scattering is the T-matrix's, which holds to all orders for one defect in an endless crystal (after Mingo and others, 2010). It's averaged over the defect's orientations, multiplied by the concentration, and added to the phonon's other rates. A rate that is given for a frequency is a weighted mean over the phonons within about 12% of it, each scaled to it as the fourth power (or within about 20% and as the square, for the pure crystal's). So near a sharp resonance it can be far from the rate at that very frequency. Mass and bonds interfere, so their separate parts don't add up to the whole. A resonance here is a frequency at which one scattering channel's phase shift rises through an odd multiple of π/2, where that channel scatters as strongly as it can. It may be sharp or very broad, and is counted only if the shift goes on by at least 0.1π before it falls back. The shifts are found with the crystal's spectrum smoothed over about 0.2% of its highest frequency, so a resonance that needs a sharper feature of that spectrum, such as a flat band's edge, isn't counted. In 200 tests on coarser grids of frequencies and wavevectors, 96% gave the same result within 3%. In the others the lowest resonance moved by up to 60%, or was found on only one grid.", "The pure crystal was relaxed in each method, at 0 K and with no thermal expansion. HSE06's was relaxed in r²SCAN with the hybrid's change in the forces and stress added, as found in a supercell of 64 atoms.", "Its harmonic force constants come from moving each atom by ±0.02 Å, in r²SCAN in a supercell of 216 atoms. HSE06's and PBEsol's are those, plus the method's own difference from r²SCAN in 64 atoms. Each supercell has one k-point, away from Γ, and a cutoff of 420 eV. The dipoles' long-range part has VASP's Born charges in PBEsol, and the electronic permittivity in r²SCAN from our DFT code. It's multiplied by 1.02 in HSE06 and 0.92 in PBEsol, as fitted to their distant force constants.", "Its third- and fourth-order constants were fitted to the forces in small, randomly shaken supercells, in r²SCAN and in PBEsol. HSE06 has no fit of its own. It takes r²SCAN's, with the third order multiplied by 1.02, the ratio of the two methods' cubic forces in one shaken supercell.", "The conductivity is the lattice's alone, with three-phonon, four-phonon and natural isotope scattering, and is a mean over directions unless one is named. Relaxation times were summed over a mesh of 29,791 wavevectors, except in the three lowest branches, which our own script summed over 6,000 distinct ones that crowd towards Γ. There the three- and four-phonon rates are interpolated, with the three-phonon ones near Γ calculated on meshes two and four times as fine. For longer waves than were calculated, both are taken to fall as the square of the frequency. What the full solution of the Boltzmann equation adds to the relaxation times' result was taken from a mesh of 9,261 wavevectors, and the tunnelling between branches was added."], "known_error": "This method missed our pass mark against measurements at 300 K. For 11 impurities that give few free carriers, r²SCAN's added thermal resistivity is typically off by a factor of 1.6, either way, where the mark was 1.5. The worst three are off by 2.5 to 3, and the conductivity itself typically by 22%. Of 21 pairs of their samples that differ clearly, 15 are in the right order. A twelfth impurity gave no result. No interstitial is in that check. It's much worse for dopants that give free carriers. For five in Si, 3C-SiC and GaN, the measured added resistivity is typically four times r²SCAN's, and can be far more, probably because the carriers' own scattering is left out. So these values aren't those of a crystal with that many free carriers. The change in the force constants is cut off beyond the nearest atoms, in every method alike. Against r²SCAN's own forces for a frozen sound wave, on ten dopants, that put the bonds' part of the scattering off by about 10% in the middle of the acoustic band, and by a typical factor of 1.5 (2.7 at worst) at the lowest frequencies tested, either way. Against published calculations of 12 defects, r²SCAN's added resistivity is within 40% for nine. For three shallow dopants it's about two to four times smaller than theirs, which we haven't explained."}, "results": {"r²SCAN": {"mean_conductivity_at_300_K_without_free_carriers_W_per_m_K": {"pure": 477, "1e17 per cm³": 475, "1e18 per cm³": 461, "1e19 per cm³": 381, "1e20 per cm³": 217, "1e21 per cm³": 88.6}, "defects_per_cm3_that_lower_it_by": {"a tenth": 3.7e+18, "half": 7.4e+19}, "with_1e20_defects_per_cm3": {"fall_at_300_K_percent": 55, "added_thermal_resistivity_at_300_K_m_K_per_kW": 2.5, "conductivity_at_300_K_with_part_of_the_scattering_W_per_m_K": {"the change of the bonds alone, as if the guest had no mass": 287}, "other_conductivities_W_per_m_K": {"at 200 K": {"pure": 921, "with_defects": 328}, "at 400 K": {"pure": 317, "with_defects": 166}, "at 600 K": {"pure": 190, "with_defects": 117}, "with boundaries that limit free paths to 20 nm, at 300 K": {"pure": 37.9, "with_defects": 29.8}, "with boundaries that limit free paths to 100 nm, at 300 K": {"pure": 115, "with_defects": 64.7}, "with boundaries that limit free paths to 1000 nm, at 300 K": {"pure": 282, "with_defects": 110}}, "below_which_half_of_the_heat_is_carried_by_relaxation_times_at_300_K": {"frequency_THz": {"pure": 5.7}, "free_path_nm": {"pure": 470}}, "mean_scattering_rates_of_phonons_at_300_K_per_ns": {"2 THz": {"by_the_defects": 0.23, "by_their_bonds_alone": 0.085, "in_the_pure_crystal": 1.9}, "3 THz": {"by_the_defects": 1.8, "by_their_bonds_alone": 0.5, "in_the_pure_crystal": 9.2}, "4 THz": {"by_the_defects": 28, "by_their_bonds_alone": 2.0, "in_the_pure_crystal": 8.1}, "6 THz": {"by_the_defects": 74, "by_their_bonds_alone": 19, "in_the_pure_crystal": 25}, "8 THz": {"by_the_defects": 140, "by_their_bonds_alone": 110, "in_the_pure_crystal": 28}, "12 THz": {"by_the_defects": 77, "by_their_bonds_alone": 83, "in_the_pure_crystal": 100}}}, "lowest_resonance": {"frequency_THz": 4.6}, "the_guest's_neighbours": [{"to": "1 C", "distance_Å": 1.66, "stretching_constant_eV_per_Å2": 24.4}, {"to": "1 Si", "distance_Å": 1.94, "stretching_constant_eV_per_Å2": 23.9}, {"to": "1 C", "distance_Å": 2.25, "stretching_constant_eV_per_Å2": 7.1}, {"to": "2 Si", "distance_Å": 2.4, "stretching_constant_eV_per_Å2": 5.2}], "principal_stiffnesses_against_moving_that_atom_alone_eV_per_Å2": {"Cl": [6.0, 21.5, 56.3]}}, "HSE06": {"mean_conductivity_at_300_K_without_free_carriers_W_per_m_K": {"pure": 517, "1e17 per cm³": 515, "1e18 per cm³": 499, "1e19 per cm³": 408, "1e20 per cm³": 225, "1e21 per cm³": 91.0}, "defects_per_cm3_that_lower_it_by": {"a tenth": 3.4e+18, "half": 6.6e+19}, "with_1e20_defects_per_cm3": {"fall_at_300_K_percent": 56, "added_thermal_resistivity_at_300_K_m_K_per_kW": 2.5, "conductivity_at_300_K_with_part_of_the_scattering_W_per_m_K": {"the change of the bonds alone, as if the guest had no mass": 301}, "other_conductivities_W_per_m_K": {"at 200 K": {"pure": 986, "with_defects": 338}, "at 400 K": {"pure": 344, "with_defects": 174}, "at 600 K": {"pure": 207, "with_defects": 124}, "with boundaries that limit free paths to 20 nm, at 300 K": {"pure": 39.1, "with_defects": 30.7}, "with boundaries that limit free paths to 100 nm, at 300 K": {"pure": 121, "with_defects": 67.6}, "with boundaries that limit free paths to 1000 nm, at 300 K": {"pure": 305, "with_defects": 115}}, "below_which_half_of_the_heat_is_carried_by_relaxation_times_at_300_K": {"frequency_THz": {"pure": 5.8}, "free_path_nm": {"pure": 510}}, "mean_scattering_rates_of_phonons_at_300_K_per_ns": {"2 THz": {"by_the_defects": 0.23, "by_their_bonds_alone": 0.078, "in_the_pure_crystal": 1.9}, "3 THz": {"by_the_defects": 1.9, "by_their_bonds_alone": 0.48, "in_the_pure_crystal": 8.5}, "4 THz": {"by_the_defects": 34, "by_their_bonds_alone": 2.0, "in_the_pure_crystal": 7.4}, "6 THz": {"by_the_defects": 72, "by_their_bonds_alone": 20, "in_the_pure_crystal": 22}, "8 THz": {"by_the_defects": 140, "by_their_bonds_alone": 110, "in_the_pure_crystal": 28}, "12 THz": {"by_the_defects": 80, "by_their_bonds_alone": 84, "in_the_pure_crystal": 91}}}, "lowest_resonance": {"frequency_THz": 4.6}, "the_guest's_neighbours": [{"to": "1 C", "distance_Å": 1.65, "stretching_constant_eV_per_Å2": 27.4}, {"to": "1 Si", "distance_Å": 1.93, "stretching_constant_eV_per_Å2": 25.6}, {"to": "1 C", "distance_Å": 2.21, "stretching_constant_eV_per_Å2": 7.5}, {"to": "2 Si", "distance_Å": 2.38, "stretching_constant_eV_per_Å2": 5.7}], "principal_stiffnesses_against_moving_that_atom_alone_eV_per_Å2": {"Cl": [6.2, 22.3, 58.6]}}, "PBEsol": {"mean_conductivity_at_300_K_without_free_carriers_W_per_m_K": {"pure": 463, "1e17 per cm³": 461, "1e18 per cm³": 447, "1e19 per cm³": 366, "1e20 per cm³": 202, "1e21 per cm³": 82.2}, "defects_per_cm3_that_lower_it_by": {"a tenth": 3.5e+18, "half": 6.6e+19}, "with_1e20_defects_per_cm3": {"fall_at_300_K_percent": 56, "added_thermal_resistivity_at_300_K_m_K_per_kW": 2.8, "conductivity_at_300_K_with_part_of_the_scattering_W_per_m_K": {"the change of the bonds alone, as if the guest had no mass": 271}, "other_conductivities_W_per_m_K": {"at 200 K": {"pure": 892, "with_defects": 307}, "at 400 K": {"pure": 306, "with_defects": 155}, "at 600 K": {"pure": 182, "with_defects": 109}, "with boundaries that limit free paths to 20 nm, at 300 K": {"pure": 37.5, "with_defects": 29.4}, "with boundaries that limit free paths to 100 nm, at 300 K": {"pure": 113, "with_defects": 63.6}, "with boundaries that limit free paths to 1000 nm, at 300 K": {"pure": 279, "with_defects": 107}}, "below_which_half_of_the_heat_is_carried_by_relaxation_times_at_300_K": {"frequency_THz": {"pure": 5.5}, "free_path_nm": {"pure": 510}}, "mean_scattering_rates_of_phonons_at_300_K_per_ns": {"2 THz": {"by_the_defects": 0.27, "by_their_bonds_alone": 0.093, "in_the_pure_crystal": 2.6}, "3 THz": {"by_the_defects": 2.4, "by_their_bonds_alone": 0.59, "in_the_pure_crystal": 8.7}, "4 THz": {"by_the_defects": 63, "by_their_bonds_alone": 2.5, "in_the_pure_crystal": 7.2}, "6 THz": {"by_the_defects": 98, "by_their_bonds_alone": 30, "in_the_pure_crystal": 25}, "8 THz": {"by_the_defects": 130, "by_their_bonds_alone": 110, "in_the_pure_crystal": 32}, "12 THz": {"by_the_defects": 65, "by_their_bonds_alone": 81, "in_the_pure_crystal": 100}}}, "lowest_resonance": {"frequency_THz": 4.4}, "the_guest's_neighbours": [{"to": "1 C", "distance_Å": 1.67, "stretching_constant_eV_per_Å2": 23.5}, {"to": "1 Si", "distance_Å": 1.95, "stretching_constant_eV_per_Å2": 23.0}, {"to": "1 C", "distance_Å": 2.21, "stretching_constant_eV_per_Å2": 6.7}, {"to": "2 Si", "distance_Å": 2.39, "stretching_constant_eV_per_Å2": 5.5}], "principal_stiffnesses_against_moving_that_atom_alone_eV_per_Å2": {"Cl": [5.8, 20.0, 51.9]}}}, "agreement": "At 300 K, 1e20 of these defects per cm³ lower the mean conductivity by 55% in r²SCAN, 56% in HSE06 and 56% in PBEsol. So the methods agree closely on the added resistivity, whose largest value is 1.12 times the smallest. The lowest resonance is at 4.6 THz in r²SCAN, 4.6 THz in HSE06 and 4.4 THz in PBEsol.", "structure": {"host": {"cell_in_Å": {"r²SCAN": {"a": 4.354}, "HSE06": {"a": 4.344}, "PBEsol": {"a": 4.358}}, "sites_in_r²SCAN": [["Si", "4a", 0.0, 0.0, 0.0], ["C", "4c", 0.25, 0.25, 0.25]], "starting_structure": "a measured one from the Crystallography Open Database"}, "the_guest's_place_in_r²SCAN_as_fractions_of_the_cell": [0.427, 0.756, 0.927], "nearby_atoms_in_r²SCAN_in_Å_from_the_guest_with_x_along_a_and_y_in_the_plane_of_a_and_b": [["Cl", 0.0, 0.0, 0.0], ["C", -1.16, 0.31, -1.16], ["Si", 0.73, -1.65, 0.73], ["C", 1.59, -0.09, 1.59], ["Si", -2.05, 1.22, 0.27], ["Si", 0.27, 1.23, -2.05], ["C", -0.79, 2.16, 1.39], ["C", 1.39, 2.16, -0.79], ["Si", 0.33, 1.05, 2.53], ["Si", 2.53, 1.05, 0.33], ["C", -0.75, -2.34, 1.51], ["C", 1.51, -2.34, -0.75], ["Si", -1.97, -1.12, -1.97], ["C", -2.93, -0.02, 1.37], ["C", 1.37, -0.02, -2.93], ["Si", 0.31, 3.26, 0.31], ["Si", -1.84, -1.12, 2.49], ["Si", 2.49, -1.12, -1.84]]}, "notes": {"on all the methods": ["These values are for this defect alone, spread at random, with no clusters or precipitates. The higher concentrations may be far more than the crystal can dissolve.", "A charged defect comes with free carriers or with other defects that balance its charge, and their own scattering is left out, as is any heat that carriers conduct. For a shallow dopant, the free carriers can scatter more than the dopant does.", "The charge's pull on the ions is included only within the supercell. In 16 tests in r²SCAN, carrying it on to 11 Å by Coulomb's law typically raised the added resistivity by about 10% (from −4 to +21%), so it's probably a little low here, unless other charges screen that pull. The rates at the lowest frequencies typically rose by half, and at most nearly threefold, while some others fell. In 56 more tests it moved the lowest resonance by over 10% in about a tenth, and at most by a factor of two.", "Spin–orbit coupling is left out.", "In r²SCAN, the added resistivity at 1e20 per cm³ changes by 4.9% without the finest mesh of wavevectors, by relaxation times, and by 0.83% if the second neighbours' own force constants come from the strain alone.", "In the small supercell, one k-point leaves a force of up to 0.24 eV/Å in r²SCAN on the structure that was relaxed with several. So the defect feels its periodic images strongly there, and the other methods' differences from r²SCAN are less sure.", "The pure crystal's own force constants and scattering rates were calculated once beforehand, in 93 core-hours, which the runs below leave out.", "VASP prints its BRMIX warning once in a charged cell's first, rough run, since that starts from neutral atoms' density. That one is harmless."]}, "run_times": ["r²SCAN relaxation in VASP, 2 runs (65 to 217 atoms): 299 to 647 s each on 32 vCPUs (AMD EPYC).", "r²SCAN relaxation in VASP (65 atoms): 50 s on 16 vCPUs (AMD EPYC).", "r²SCAN force constants in VASP (65 atoms): 1,686 s on 16 vCPUs (Intel Xeon).", "the change in the force constants, and the supercell's stability, 4 runs: 1 to 2 s each on 4 vCPUs (AMD EPYC).", "r²SCAN force constants in VASP, 7 runs (217 atoms): 760 to 1,467 s each on 32 vCPUs (AMD EPYC, Intel Xeon).", "the T-matrix, and the Boltzmann equation in phono3py, 3 runs: 254 to 311 s each on 16 vCPUs (AMD EPYC, Intel Xeon).", "the scattering's phase shifts, for any resonances, 3 runs: 60 to 72 s each on 16 vCPUs (AMD EPYC).", "HSE06 relaxation in VASP (65 atoms): 177 s on 16 vCPUs (Intel Xeon).", "HSE06 force constants in VASP (65 atoms): 2,002 s on 16 vCPUs (AMD EPYC).", "PBEsol relaxation in VASP (65 atoms): 55 s on 16 vCPUs (AMD EPYC).", "PBEsol force constants in VASP (65 atoms): 340 s on 16 vCPUs (Intel Xeon)."]}